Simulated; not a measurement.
{"formula": "Au5Bi", "space_group": "Cmmm", "property": "orbital make-up of the electronic states", "method": {"name": "r²SCAN, with Löwdin's projections of the states", "program": "our DFT code", "known_error": "In our tests on 61 crystals, our DFT code and VASP agreed within 0.05 eV on a centre and 1 point on a share nine times in ten, but another choice of orbitals often changes a share by 10 to 60% of itself, and typically moves a centre by 0.1 eV, or by 0.3 for an early metal's d and 0.7 for a metal's p."}, "notes": ["Our DFT code projects the states on free atoms' orbitals, made orthogonal by Löwdin's method, and our own script averages over energy, so counts and shares are approximate.", "A shell's centre is the mean energy of the middle 80% of its filled states, over all its element's atoms, and its marks are the means around their 10% and 90% points. Its count includes its share of the bonds, so a formally empty shell has one too.", "Energies are from the Fermi level, and states are counted down to −12 eV, or −17 for Bi 6s and Bi 6p. A shell may have gaps between its marks, so its centre is a mean and needn't be a level. Weight in a distant band can pull a mark far out, and the centre too.", "Densities of states are of both spins, and are converged to about 5%, except beside narrow peaks and in dips. Those at the Fermi level are averaged over about 0.1 eV, so beside a steep edge they take in its tail.", "These states are calculated without spin–orbit coupling, which would split Au 5d and Bi 6p."], "caution": "Some of these results are doubtful; see the notes after them.", "values": {"filled_shells": {"Au 5d": {"electrons_per_atom": 9.7, "centre_eV": -4.31, "lower_mark_eV": -6.1, "upper_mark_eV": -2.6}, "Bi 6s": {"electrons_per_atom": 2.0, "centre_eV": -11.02, "lower_mark_eV": -12.5, "upper_mark_eV": -3.0}, "Bi 6p": {"electrons_per_atom": 3.3, "centre_eV": -4.17, "lower_mark_eV": -7.2, "upper_mark_eV": -0.7}}, "states_at_the_fermi_level_per_eV_per_atom": 0.33, "mean_states_per_eV_per_atom_in_ranges_from_the_fermi_level": {"−1.5 to 0 eV": 0.37, "−0.3 to 0 eV": 0.31, "0 to 0.3 eV": 0.32, "0 to 1.5 eV": 0.29}, "shares_at_the_fermi_level_percent": {"Bi 6p": 26, "Au 5d": 22, "Bi 6s": 2, "the rest": 50}, "states_at_the_fermi_level_per_eV_per_atom_of_its_element": {"Au 5d": 0.088, "Bi 6s": 0.03, "Bi 6p": 0.51}}, "structure": {"cell": {"a": 4.464, "b": 12.425, "c": 4.212}, "sites": [["Au", "2a", 0, 0, 0], ["Au", "4i", 0, 0.324, 0], ["Au", "4j", 0, 0.1692, 0.5], ["Bi", "2c", 0.5, 0, 0.5]], "relaxed_in": "r²SCAN", "starting_structure": "a calculated one from the Alexandria database"}, "ground_state": {"method": "r²SCAN", "program": "our DFT code", "energy_above_hull_meV_per_atom": 89, "magnetic_order": "none"}, "notes_on_the_results": {"notes": ["Within 1.5 eV of the Fermi level the density of states, per eV and atom and averaged over about 0.1 eV, is highest (0.52) at −1.35 eV. Within 1.5 eV of the Fermi level it is lowest (0.23) at +1.35 eV.", "The rest of the states lies in shells that aren't named, such as most elements' outer s, or in no orbital, as between the atoms. At the Fermi level it is so large that the named shells are a poor description. Most metals' empty p shells aren't projected on, so their neighbours' counts and shares take in part of that weight."]}, "run_times": {"this_property": ["Our DFT code, r²SCAN single point with density of states (6 atoms, 9×9×9 k-mesh, 16×16×16 k-mesh for the density of states): 19 s on 16 vCPUs (AMD EPYC)."]}}